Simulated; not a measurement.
{"formula": "Ca2YMg2", "space_group": "Cmmm", "property": "relaxed structure and formation energy", "method": {"name": "r²SCAN", "program": "dft", "known_error": "On alloys and other crystals with few anions or none in our tests, it missed measured formation enthalpies by 0.05 eV per atom and volumes by 1.5% on average. Its competing phases and elements may have used any of our builds. Put on one zero, their energies agreed within 0.13 meV per atom in nine of ten, but about one magnetic run in fifty ended in another state."}, "notes": ["A learned potential took the relaxation's first steps, and DFT finished it. No distortion of lower symmetry was looked for, except any that an order of spins or orbitals brings, so the crystal may be unstable against one.", "The hull is built from a list of measured and predicted phases of these elements, in the same method. Most of those were relaxed by a learned potential and then loosely by DFT, which in a few left the potential's cell as it was.", "In our tests the cohesive energies of 22 transition metals missed by 0.4 eV per atom on average, and a compound carries its elements' errors in proportion.", "The states at the Fermi level are averaged over about 0.1 eV.", "The formation energy is relative to fcc Ca, hcp Y (ferromagnetic in r²SCAN, unlike the real metal; the moments lower that metal by about 40 meV per Y atom) and hcp Mg.", "Our list of phases has no other structure of this formula, so none was compared.", "r²SCAN can give a metal moments that are too large, or that the real one lacks, and can choose the wrong order."], "caution": "Some of these results are doubtful; see the notes after them.", "values": {"formation_energy_eV_per_atom": -0.019, "energy_above_hull_meV_per_atom": 66, "cohesive_energy_eV_per_atom": 2.36, "band_gap_eV": 0.0, "states_at_fermi_level_per_eV_per_atom": 0.83, "unenhanced_sommerfeld_coefficient_mJ_per_K2_per_mol_of_atoms": 1.95, "density_g_per_cm3": 2.2, "volume_Å3_per_atom": 32.81, "magnetic_order": "ferromagnetic", "kind_of_order_is_decided_in_this_method": false, "net_moment_μB_per_formula_unit": 0.35, "dimensions_of_bonding": 3, "is_polar": false, "nearest_neighbours_Å": {"Y–Mg": 3.29, "Ca–Mg": 3.42}, "neighbours": {"Ca": "4 Mg at 3.42 Å, 6 Ca (2 at 3.73, 2 at 3.84 and 2 at 3.95 Å) and 1 Y at 3.93 Å", "Y": "8 Mg at 3.29 Å, 4 Y (2 at 3.73 and 2 at 3.95 Å) and 2 Ca at 3.93 Å", "Mg": "4 Y at 3.29 Å, 4 Ca at 3.42 Å and 3 Mg (1 at 3.71 and 2 at 3.73 Å)"}, "lowest_mixture_of_other_formulas": [{"formula": "YMg", "space_group": "Pm-3m", "share_of_atoms": 0.4, "formation_energy_eV_per_atom": -0.112, "structure_is_from": "the Materials Project"}, {"formula": "CaMg2", "space_group": "P6_3/mmc", "share_of_atoms": 0.3, "formation_energy_eV_per_atom": -0.131, "structure_is_from": "the Materials Project"}, {"formula": "Ca", "share_of_atoms": 0.3}], "energy_above_that_mixture_meV_per_atom": 66}, "structure": {"cell": {"a": 3.949, "b": 22.303, "c": 3.726}, "sites": [["Ca", "4i", 0, 0.1762, 0], ["Y", "2a", 0, 0, 0], ["Mg", "4j", 0, 0.4168, 0.5]], "relaxed_in": "r²SCAN", "before_relaxation": {"source": "a calculated one from the Alexandria database", "space_group": "Cmmm", "cell": {"a": 3.862, "b": 22.611, "c": 3.723}, "sites": [["Ca", "4i", 0, 0.1769, 0], ["Y", "2a", 0, 0, 0], ["Mg", "4j", 0, 0.4162, 0.5]]}}, "notes_on_the_results": {"notes": ["The magnetic order is undecided, since the lowest states are too close to rank with confidence."]}, "run_times": {"relaxation_and_ground_state": ["The learned potential PET-MAD, first guess at the structure, which DFT may not use (5 atoms): 13 s on 4 vCPUs (AMD EPYC).", "r²SCAN single point, 11 runs: from 6 s (5 atoms, 196 k-points, light settings) to 43 s (5 atoms, 640 k-points, spin-polarised) on 4 vCPUs, summing to 3.0 min.", "r²SCAN single point, 4 runs (spin-polarised): from 7 s (10 atoms, 98 k-points, light settings) to 24 s (20 atoms, 80 k-points, light settings) on 16 vCPUs (AMD EPYC), summing to 62 s.", "r²SCAN relaxation (5 atoms, 240 k-points, spin-polarised, 5 steps): 15 s on 16 vCPUs (AMD EPYC).", "r²SCAN single point with band energies (5 atoms, 640 k-points, bands at 239 k-points, spin-polarised): 20 s on 16 vCPUs (AMD EPYC).", "Together these used 39 vCPU-minutes."]}}